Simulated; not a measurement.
{"formula": "C16H14K2N6O5", "space_group": "C2", "property": "lattice thermal conductivity", "of": {"temperature_K": 600}, "method": {"name": "the phonons' Boltzmann equation with three-phonon, four-phonon and isotope scattering, and wave-like tunnelling between branches, on forces from r²SCAN+rVV10", "program": "The DFT code, phono3py 4.13 and FourPhonon 1.3, with our own scripts for the force constants", "known_error": "In our tests near 300 K, some in PBEsol, crystals that were too anharmonic for this method or had imaginary modes came out at 0.3 to 4 times the measured value."}, "notes": ["An element's sites are numbered in the order in which the structure lists them.", "Wavevectors q are in the reciprocal axes of the conventional cell.", "The remaining notes are on the crystal's structure and ground state.", "The gap in r²SCAN+rVV10 is typically 20 to 30% too narrow, by our tests."], "caution": "Some of these results are doubtful; see the notes after them.", "values": {"conductivity_W_per_m_K": null}, "structure": {"cell": {"a": 11.877, "b": 4.532, "c": 17.212, "beta": 106.69}, "sites": [["K", "4c", 0.1185, -0.0122, 0.9302], ["C", "4c", 0.0072, 0.7116, 0.3872], ["C", "4c", 0.0297, 0.8861, 0.3263], ["C", "4c", 0.0978, 0.5344, 0.4312], ["C", "4c", 0.1403, 0.8798, 0.312], ["C", "4c", 0.1925, 0.9543, 0.1283], ["C", "4c", 0.212, 0.1414, 0.2056], ["C", "4c", 0.2085, 0.5306, 0.4161], ["C", "4c", 0.2326, 0.7027, 0.3564], ["O", "2a", 0, 0.3696, 0], ["O", "4c", 0.1082, 0.7758, 0.1118], ["O", "4c", 0.2365, 0.5003, 0.9119], ["N", "4c", 0.021, 0.1909, 0.228], ["N", "4c", 0.0404, 0.0805, 0.7274], ["N", "4c", 0.1301, 0.0757, 0.2508], ["H", "4c", 0.0485, 0.5034, 0.0409], ["H", "4c", 0.0779, 0.7132, 0.6014], ["H", "4c", 0.0848, 0.3916, 0.4784], ["H", "4c", 0.2024, 0.374, 0.1886], ["H", "4c", 0.1835, 0.1964, 0.6567], ["H", "4c", 0.1987, 0.6042, 0.7557], ["H", "4c", 0.2239, 0.8877, 0.547]], "relaxed_in": "r²SCAN+rVV10", "starting_structure": "a measured one from the Crystallography Open Database"}, "ground_state": {"method": "r²SCAN+rVV10", "program": "dft", "energy_above_hull_meV_per_atom": 212, "magnetic_order": "none"}, "notes_on_the_results": {"notes": ["The conductivity isn't settled, since the calculation gives its phonons a mean width of 46.7% of their frequencies, counting none as over 100%, which is too wide for the method, whose limit is 8%. That width may be the method's error, since the crystal has stiff bonds, with phonons up to 3453 cm⁻¹, and where such bonds swing, as in a molecular ion, this method can overstate four-phonon scattering. Without four-phonon scattering, whose calculated rates are unsure once they are so high, the mean width would be 6.2%. The fitted force constants give no imaginary phonon.", "Much of the heat would pass by tunnelling between modes, which this method overestimates in a crystal of weakly bound layers, chains or molecules. The solution itself came to 3.24 W/(m K), as a mean over directions. That and the figures below may be far off, and count as no values. In our tests, crystals that were too anharmonic mostly came out at 0.4 to 0.9 times their measured conductivities, but CuI at 4 times. The force constants were fitted to the forces in 142 randomly displaced supercells, with Born charges found by perturbation theory with r²SCAN.", "By direction, the solution came to 4.20 W/(m K) along a, 2.76 along b and 2.76 along c. The lowest isn't settled, since much of it is tunnelling between modes, which this method overestimates across weakly bound layers or chains.", "The heat capacity is 2.62 MJ/(m³ K). In displacements as large as classical thermal motion's, the cubic forces are 17% of the harmonic ones. The strongest bonds set that figure, which says little of a loosely held atom. Over all the modes, most of which carry little heat, the phonons' widths are on average 46.7% of their frequencies, and would be 6.2% without four-phonon scattering. Four-phonon collisions make 69% of the scattering of those that carry the heat.", "Half of the heat is carried by phonons below 27 cm⁻¹, and nine tenths below 102, in a spectrum that reaches 3453 and whose widest gap runs from 1696 to 3061. Half is carried by free paths of over 0.81 nm, in modes that hold 0.37% of the heat capacity. Half is carried by phonons that are faster than 1.6 km/s, and half by those that live longer than 0.48 ps. These medians follow whichever modes still carry the heat, so more scattering can raise them.", "By frequency, in steps of 25 cm⁻¹ from zero, the shares of the heat are 45, 31, 8, 5, 3, 1, 1, 1 and 0%, with 5% above 225. By branch, counted from the lowest at each wavevector, the first 6 carry 22, 24, 15, 9, 8 and 3%, and the other 123 together 18%.", "These are the 8 modes with the largest shares of the heat on this mesh of 90 wavevectors, each with its number of equivalent wavevectors, its frequency, speed and lifetime, and their joint share: branch 2 at q = (0, 0, 1/3), ×2, 16 cm⁻¹, 1.9 km/s, 3.0 ps, 9.3%; branch 3 at q = (0, 0, 1/3), ×2, 22 cm⁻¹, 2.8 km/s, 1.3 ps, 8.8%; branch 1 at q = (0, 0, 1/3), ×2, 13 cm⁻¹, 2.5 km/s, 1.0 ps, 5.4%; branch 1 at q = (0, 1/5, 1/3), ×4, 21 cm⁻¹, 1.5 km/s, 0.63 ps, 5.2%; branch 2 at q = (1/3, 0, −1/3), ×2, 18 cm⁻¹, 1.6 km/s, 1.3 ps, 4.5%; branch 1 at q = (1/3, 1/5, 1/3), ×4, 25 cm⁻¹, 1.7 km/s, 0.49 ps, 3.3%; branch 2 at q = (1/3, 0, 0), ×2, 22 cm⁻¹, 2.4 km/s, 0.46 ps, 3.1%; branch 5 at q = (1/3, 0, 1/3), ×2, 41 cm⁻¹, 2.0 km/s, 0.72 ps, 2.7%. The modes nearest Γ also stand for the longer waves that the mesh misses, so their shares, and those of the lowest frequencies, depend on the mesh. The four-phonon rates are sampled at random, so the lifetime and share of a mode that is scattered mostly that way can be far off.", "It would be 4% higher without four-phonon scattering, the same with one isotope of each element, and the same by relaxation times. Tunnelling between modes gives 99% of it, or 3.2 W/(m K), which is left out of the shares of the heat above. In grains of 100 nm, whose walls scatter every phonon, it is 3.24 W/(m K), or 100% as much. That includes 3.2 W/(m K) of tunnelling, which was calculated again with the walls' scattering added to the modes' widths. Of the heat in those grains, tunnelling aside, half is carried below 27 cm⁻¹ and nine tenths below 104, and the lowest three branches carry 61%. Tunnelling isn't calculated again for the mean values without four-phonon scattering and with one isotope of each element, but is held at 3.2 W/(m K).", "By the fitted force constants, the lowest optical mode at Γ is 40 cm⁻¹, with 37% of its kinetic energy on C, 23% on N, 21% on K and 15% on O (12% on O3); and the lowest mode of the waves that double the cell, at q = (0, 0, 1/2), is 18 cm⁻¹, moving the atoms mostly along a, with 29% of its kinetic energy on C, 24% on K, 23% on O and 20% on N. Under 40 cm⁻¹ the fit can be off by tens of cm⁻¹, and can hide a weak instability. A mode can be low because its atoms are heavy, so these shares needn't show which atom is held most loosely.", "At 600 K its phonons are strongly damped. Heat then also shifts their frequencies, which is left out, and can change the value by a third or more. The widths and the four-phonon share may be too high, and the conductivity too low, since the crystal has stiff bonds, with phonons up to 3453 cm⁻¹, and where such bonds swing, as in a molecular ion, this method can overstate four-phonon scattering. Hydrogen's zero-point motion is large, and its effect on the force constants is left out. In our test, r²SCAN gave LiH 1.5 times its measured conductivity, and NaH 3 times a pressed pellet's.", "In its harmonic spectrum, by frozen waves, a mode at Γ or on the zone's boundary is too soft, beside the calculation's noise, to be sure of its frequency or that it's real.", "The remaining notes are on the crystal's structure and ground state.", "Its volume ends 7% smaller than in the measured structure from which it began. The calculation leaves out thermal and zero-point expansion."]}, "run_times": {"this_property": ["Drawing of randomly displaced supercells: 14 s on 4 vCPUs (AMD EPYC).", "r²SCAN+rVV10 single point, 146 runs: from 6 s (129 atoms, 3 k-points) to 45 s (215 atoms, 2 k-points) on 16 vCPUs, summing to 41 min.", "r²SCAN DFPT permittivity and Born charges with their ground state (43 atoms, 25 k-points, further k-points of its own for the field's response): 15 s on 16 vCPUs (AMD EPYC).", "phono3py and FourPhonon, phonon Boltzmann transport with three-phonon scattering and randomly sampled four-phonon processes, after a fit of force constants to given forces (43 atoms, 90 three-phonon q-points): 88 min on 16 vCPUs (Intel Xeon).", "Together these used 35 vCPU-hours."]}}